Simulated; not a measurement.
{"formula": "ZrTiO4", "space_group": "P1", "property": "relaxed structure and formation energy", "method": {"name": "r²SCAN", "program": "dft", "known_error": "On oxides and halides in our tests, it missed measured formation enthalpies by 0.07 eV per atom and volumes by 1% on average. Its competing phases and elements may have used any of our builds. Put on one zero, their energies agreed within 0.13 meV per atom in nine of ten, but about one magnetic run in fifty ended in another state."}, "notes": ["A learned potential took the relaxation's first steps, and DFT finished it. No distortion of lower symmetry was looked for, except any that an order of spins or orbitals brings, so the crystal may be unstable against one.", "The hull is built from a list of measured and predicted phases of these elements, in the same method. Most of those were relaxed by a learned potential and then loosely by DFT, which in a few left the potential's cell as it was.", "In our tests the cohesive energies of 22 transition metals missed by 0.4 eV per atom on average, and a compound carries its elements' errors in proportion.", "A label such as Zr1 counts that element's sites, in the structure's order.", "The formation energy is relative to ω-Zr (lower in r²SCAN than its usual form), ω-Ti (lower in r²SCAN than its usual form) and O₂ molecules.", "In a wide-gap oxide of Ti, V, Nb, Ta, Mo or W, the gap in r²SCAN is typically 0 to 15% below the measured edge of absorption, by our tests."], "structure": {"cell": {"a": 4.911, "b": 5.388, "c": 10.003, "alpha": 94.71, "beta": 92.35, "gamma": 91.24}, "sites": [["Zr", "1a", 0, 0, 0], ["Zr", "1a", 0.0195, 0.0175, 0.5007], ["Zr", "1a", 0.4355, 0.5023, 0.0041], ["Zr", "1a", 0.9476, 0.5771, 0.7197], ["Ti", "1a", 0.4733, 0.4774, 0.4781], ["Ti", "1a", 0.4937, 0.1166, 0.7422], ["Ti", "1a", 0.521, 0.0763, 0.2339], ["Ti", "1a", 0.9761, 0.5894, 0.2366], ["O", "1a", 0.1769, 0.6933, 0.8917], ["O", "1a", 0.177, 0.332, 0.1395], ["O", "1a", 0.2146, 0.665, 0.3951], ["O", "1a", 0.2295, 0.8802, 0.6532], ["O", "1a", 0.237, 0.3634, 0.6153], ["O", "1a", 0.2344, 0.1975, 0.8783], ["O", "1a", 0.2722, 0.8297, 0.145], ["O", "1a", 0.3112, 0.1639, 0.3842], ["O", "1a", 0.6568, 0.1758, 0.0735], ["O", "1a", 0.6657, 0.4201, 0.8334], ["O", "1a", 0.7102, 0.411, 0.3192], ["O", "1a", 0.7238, 0.2316, 0.594], ["O", "1a", 0.7392, 0.7099, 0.556], ["O", "1a", 0.7397, 0.9183, 0.8191], ["O", "1a", 0.7855, 0.6845, 0.081], ["O", "1a", 0.7993, 0.9164, 0.3145]], "relaxed_in": "r²SCAN", "before_relaxation": {"source": "a calculated one from the Alexandria database", "space_group": "P1", "cell": {"a": 4.971, "b": 5.455, "c": 10.113, "alpha": 95.15, "beta": 92.14, "gamma": 91.58}, "sites": [["Zr", "1a", 0, 0, 0], ["Zr", "1a", 0.0205, 0.0212, 0.5003], ["Zr", "1a", 0.4324, 0.5032, 0.0028], ["Zr", "1a", 0.9426, 0.5794, 0.7157], ["Ti", "1a", 0.4687, 0.4805, 0.4753], ["Ti", "1a", 0.4965, 0.1166, 0.7414], ["Ti", "1a", 0.5251, 0.0756, 0.2327], ["Ti", "1a", 0.9736, 0.59, 0.2348], ["O", "1a", 0.1714, 0.6891, 0.8901], ["O", "1a", 0.1723, 0.3354, 0.1376], ["O", "1a", 0.2129, 0.6655, 0.3929], ["O", "1a", 0.2283, 0.8833, 0.6522], ["O", "1a", 0.2346, 0.3664, 0.6125], ["O", "1a", 0.2397, 0.1923, 0.8789], ["O", "1a", 0.2716, 0.8322, 0.1432], ["O", "1a", 0.3129, 0.1651, 0.3821], ["O", "1a", 0.6562, 0.1769, 0.0728], ["O", "1a", 0.6614, 0.4234, 0.831], ["O", "1a", 0.708, 0.4146, 0.317], ["O", "1a", 0.7232, 0.2347, 0.5929], ["O", "1a", 0.7358, 0.7127, 0.5534], ["O", "1a", 0.7403, 0.9216, 0.8174], ["O", "1a", 0.7834, 0.6863, 0.0804], ["O", "1a", 0.8006, 0.92, 0.3135]]}}, "values": {"formation_energy_eV_per_atom": -3.513, "energy_above_hull_meV_per_atom": 21, "cohesive_energy_eV_per_atom": 7.14, "band_gap_eV": 3.19, "gap_is_direct": true, "least_direct_gap_eV": 3.19, "density_g_per_cm3": 5.12, "volume_Å3_per_atom": 10.98, "magnetic_order": "none", "dimensions_of_bonding": 3, "is_polar": true, "nearest_neighbours_Å": {"Ti–O": 1.82, "Zr–O": 2.01}, "neighbours": {"Zr1, Zr2, Zr3 and Zr4": "7 O at 2.01 to 2.38 Å [more O from 3.03 Å]", "Ti1 and Ti4": "6 O at 1.85 to 2.20 Å [TiO₆ octahedron, uneven bonds, angles 74 to 111°]", "Ti2 and Ti3": "6 O (5 at 1.82 to 2.11 and 1 at 2.28 to 2.41 Å) [TiO₆ octahedron, uneven bonds, angles 71 to 108°; more O from 2.87 Å]", "O1": "3 Zr (1 at 2.02, 1 at 2.06 and 1 at 2.12 Å)", "O2, O5 and O7": "2 Ti (1 at 1.92 to 1.96 and 1 at 2.20 to 2.41 Å) and 2 Zr at 2.11 to 2.34 Å", "O3": "2 Ti at 1.85 and 1.94 Å (132° apart) and 1 Zr at 2.34 Å", "O4": "1 Ti at 1.94 Å and 2 Zr at 2.01 and 2.28 Å", "O6, O9, O10, O13, O14 and O15": "1 Ti at 1.82 to 1.96 Å and 2 Zr at 2.04 to 2.30 Å", "O8": "2 Ti at 1.89 and 2.00 Å and 1 Zr at 2.07 Å", "O11": "3 Ti (1 at 1.86, 1 at 2.02 and 1 at 2.11 Å)", "O12": "2 Ti at 2.03 and 2.20 Å and 2 Zr at 2.08 and 2.38 Å", "O16": "2 Ti at 1.83 and 2.09 Å and 1 Zr at 2.14 Å"}, "shortest_distances_of_other_pairs_Å": {"Ti–Ti": 3.15, "Zr–Ti": 3.23, "Zr–Zr": 3.38}, "lowest_mixture_of_other_formulas": [{"formula": "TiO2", "space_group": "I4_1/amd", "share_of_atoms": 0.5, "formation_energy_eV_per_atom": -3.326, "structure_is_from": "the Materials Project"}, {"formula": "ZrO2", "space_group": "P2_1/c", "share_of_atoms": 0.5, "formation_energy_eV_per_atom": -3.742, "structure_is_from": "the Materials Project"}], "energy_above_that_mixture_meV_per_atom": 21}, "measured": ["Measured on ZrTiO4 (alloy, Pbcn): band gap 3.65 eV (diffuse reflectance at room temperature).", "Measured on ZrTiO4 (orthorhombic, Pbcn): density 5.15 g/cm³ (theoretical density from unit cell).", "Measured on ZrTiO4 (Pbcn): formation enthalpy -2024.1 kJ/mol (298 K).", "Measured on ZrTiO4 (alloy, Pbcn): formation enthalpy -3.496 eV/atom (298.15 K, oxide-melt solution calorimetry)."], "notes_on_the_results": {"notes": ["Through their 7 O, Zr1 and Zr4 each share edges with 3 Zr and 2 Ti, and corners with 2 Zr and 4 Ti. Through its 7 O, Zr2 shares edges with 2 Zr and 3 Ti, and corners with 6 Ti. Through its 7 O, Zr3 shares edges with 2 Zr and 3 Ti, and corners with 4 Zr and 2 Ti. Through its 6 O, each Ti shares edges with 2 to 3 Zr and 0 to 2 Ti, and corners with 2 to 6 Zr and 0 to 6 Ti (Ti–O–Ti 124 to 136°).", "Another structure of this formula, one from Alexandria in space group P2/c, lies 17 meV per atom below the crystal. That structure has a formation energy of −3.529 eV per atom and 10.6 Å³ per atom, and is listed with 12 atoms in its primitive cell. On its own mesh of k-points, that structure's gap is 3.5 eV in r²SCAN.", "The TiO₂ in the mixture lies 14 meV per atom below its usual form, which is in space group P4_2/mnm (COD 9001681).", "No moments survive from a start with parallel spins.", "The band gap is direct, at the zone-boundary point k = (0, 0, 0.5). The conduction bands are as low at a point near k = (0.03, −0.1, 0.29), to within 0.01 eV. Here k is in the reciprocal axes of the conventional cell."]}, "run_times": {"relaxation_and_ground_state": ["The learned potential PET-MAD, first guess at the structure, which DFT may not use (24 atoms): 14 s on 4 vCPUs (Intel Xeon).", "r²SCAN single point, 2 runs (24 atoms): 20 s (150 k-points) and 39 s (40 k-points, spin-polarised) on 16 vCPUs.", "r²SCAN relaxation (24 atoms, 40 k-points, 6 steps): 19 s on 16 vCPUs (AMD EPYC).", "r²SCAN single point with band energies, 2 runs (24 atoms, 40 k-points): 12 s (bands at 31 k-points) and 25 s (bands at 143 k-points) on 16 vCPUs (AMD EPYC).", "Together these used 32 vCPU-minutes."]}}